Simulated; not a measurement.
{"series": "surface segregation, as the face changes (dopant: As; crystal: Ge; cover: Cl)", "what_changes": "the face", "about": "These values are gathered from the members' own records, and the series may have further members that aren't given here. A pair of members is compared in the methods that have both. The methods disagree on it if two put it in opposite orders, each by more than any stated margin, and it's otherwise too close to tell if one is within that margin. Signs are counted likewise. A percentage is null where the mean size is within the margin. Agreement between methods doesn't show that they're right.", "quantities": [{"quantity": "the segregation energy from a deep layer to the lowest site in the outermost layer of the atoms that it replaces, with any cover left in place, in eV", "methods_and_checks": ["Plane-wave PAW DFT on slabs in the DFT code, with no zero-point terms. The structures were relaxed with r²SCAN+rVV10, and any other method is a single point on those. This sort of step missed our check against measurements. Against 6 measured segregation enthalpies on Si(001) and Ge(001), r²SCAN+rVV10 was off by 0.29 eV on average (53% of their mean size), and too low in 4. On the same structures the error was 0.30 eV (53%) in HSE06-D3(BJ), 0.26 eV (47%) in rev-vdW-DF2, 0.28 eV (51%) in RPBE. Of 9 differences over 0.3 eV between those cases, r²SCAN+rVV10 had the right sign in 8, and was off by 0.39 eV (72%) on average. The references are all one laboratory's, from growth that may not have reached equilibrium, and no compound was checked. RPBE has no dispersion term, so can put a state that dispersion binds, as it does a large adsorbed molecule, far too high. The methods' agreement is therefore also counted without it. "], "members": [{"member": "(001)-2×1, in a cell of four dimers", "note": "The program warned of one of its states in HSE06-D3(BJ).", "r²SCAN+rVV10": 0.35, "HSE06-D3(BJ)": 0.39, "rev-vdW-DF2": 0.26, "RPBE": 0.25}, {"member": "(110)", "note": "Its own record lists a doubt.", "r²SCAN+rVV10": -0.2, "HSE06-D3(BJ)": -0.2, "rev-vdW-DF2": -0.15, "RPBE": -0.2}], "agreement": {"margin": 0.03, "all methods but RPBE": {"on_each_member's_sign": {"agree": 2, "disagree": 0}, "on_each_pair's_order": {"agree": 1, "disagree": 0}}, "all methods": {"on_each_member's_sign": {"agree": 2, "disagree": 0}, "on_each_pair's_order": {"agree": 1, "disagree": 0}}, "HSE06-D3(BJ) against r²SCAN+rVV10": {"on_each_member's_sign": {"agree": 2, "disagree": 0}, "on_each_pair's_order": {"agree": 1, "disagree": 0}, "mean_difference": 0.02, "mean_absolute_difference_as_percent_of_the_mean_size": 7.3, "mean_absolute_difference_in_changes_between_members_as_percent_of_their_mean_size": 7.3}, "rev-vdW-DF2 against r²SCAN+rVV10": {"on_each_member's_sign": {"agree": 2, "disagree": 0}, "on_each_pair's_order": {"agree": 1, "disagree": 0}, "mean_difference": -0.02, "mean_absolute_difference_as_percent_of_the_mean_size": 25.5, "mean_absolute_difference_in_changes_between_members_as_percent_of_their_mean_size": 25.5}, "RPBE against r²SCAN+rVV10": {"on_each_member's_sign": {"agree": 2, "disagree": 0}, "on_each_pair's_order": {"agree": 1, "disagree": 0}, "mean_difference": -0.05, "mean_absolute_difference_as_percent_of_the_mean_size": 18.2, "mean_absolute_difference_in_changes_between_members_as_percent_of_their_mean_size": 18.2}}}, {"quantity": "the segregation energy from a deep layer to the lowest site in the second outermost layer of the atoms that it replaces, with any cover left in place, in eV", "methods_and_checks": ["Plane-wave PAW DFT on slabs in the DFT code, with no zero-point terms. The structures were relaxed with r²SCAN+rVV10, and any other method is a single point on those. This sort of step missed our check against measurements. Against 6 measured segregation enthalpies on Si(001) and Ge(001), r²SCAN+rVV10 was off by 0.29 eV on average (53% of their mean size), and too low in 4. On the same structures the error was 0.30 eV (53%) in HSE06-D3(BJ), 0.26 eV (47%) in rev-vdW-DF2, 0.28 eV (51%) in RPBE. Of 9 differences over 0.3 eV between those cases, r²SCAN+rVV10 had the right sign in 8, and was off by 0.39 eV (72%) on average. The references are all one laboratory's, from growth that may not have reached equilibrium, and no compound was checked. RPBE has no dispersion term, so can put a state that dispersion binds, as it does a large adsorbed molecule, far too high. The methods' agreement is therefore also counted without it. "], "members": [{"member": "(001)-2×1, in a cell of four dimers", "note": "The program warned of one of its states in HSE06-D3(BJ).", "r²SCAN+rVV10": -0.22, "HSE06-D3(BJ)": -0.19, "rev-vdW-DF2": -0.27, "RPBE": -0.27}, {"member": "(110)", "note": "Its own record lists a doubt. The program warned of one of its states in HSE06-D3(BJ).", "r²SCAN+rVV10": -0.06, "HSE06-D3(BJ)": 0.0, "rev-vdW-DF2": -0.16, "RPBE": -0.15}], "agreement": {"margin": 0.03, "all methods but RPBE": {"on_each_member's_sign": {"agree": 1, "disagree": 0, "too_close_to_tell": 1}, "on_each_pair's_order": {"agree": 1, "disagree": 0}}, "all methods": {"on_each_member's_sign": {"agree": 1, "disagree": 0, "too_close_to_tell": 1}, "on_each_pair's_order": {"agree": 1, "disagree": 0}}, "HSE06-D3(BJ) against r²SCAN+rVV10": {"on_each_member's_sign": {"agree": 1, "disagree": 0, "too_close_to_tell": 1}, "on_each_pair's_order": {"agree": 1, "disagree": 0}, "mean_difference": 0.045, "mean_absolute_difference_as_percent_of_the_mean_size": 32.1, "mean_absolute_difference_in_changes_between_members_as_percent_of_their_mean_size": 18.8}, "rev-vdW-DF2 against r²SCAN+rVV10": {"on_each_member's_sign": {"agree": 2, "disagree": 0}, "on_each_pair's_order": {"agree": 1, "disagree": 0}, "mean_difference": -0.075, "mean_absolute_difference_as_percent_of_the_mean_size": 53.6, "mean_absolute_difference_in_changes_between_members_as_percent_of_their_mean_size": 31.2}, "RPBE against r²SCAN+rVV10": {"on_each_member's_sign": {"agree": 2, "disagree": 0}, "on_each_pair's_order": {"agree": 1, "disagree": 0}, "mean_difference": -0.07, "mean_absolute_difference_as_percent_of_the_mean_size": 50.0, "mean_absolute_difference_in_changes_between_members_as_percent_of_their_mean_size": 25.0}}}, {"quantity": "the segregation energy from a deep layer to a bare top site, whose covering atom goes to the gas as half a molecule, in eV", "methods_and_checks": ["Plane-wave PAW DFT on slabs in the DFT code, with no zero-point terms. The structures were relaxed with r²SCAN+rVV10, and any other method is a single point on those. This sort of step missed our check against measurements. Against 6 measured segregation enthalpies on Si(001) and Ge(001), r²SCAN+rVV10 was off by 0.29 eV on average (53% of their mean size), and too low in 4. On the same structures the error was 0.30 eV (53%) in HSE06-D3(BJ), 0.26 eV (47%) in rev-vdW-DF2, 0.28 eV (51%) in RPBE. Of 9 differences over 0.3 eV between those cases, r²SCAN+rVV10 had the right sign in 8, and was off by 0.39 eV (72%) on average. The references are all one laboratory's, from growth that may not have reached equilibrium, and no compound was checked. RPBE has no dispersion term, so can put a state that dispersion binds, as it does a large adsorbed molecule, far too high. The methods' agreement is therefore also counted without it. "], "members": [{"member": "(001)-2×1, in a cell of four dimers", "note": "The program warned of one of its states in HSE06-D3(BJ).", "r²SCAN+rVV10": 0.46, "HSE06-D3(BJ)": 0.37, "rev-vdW-DF2": 0.53, "RPBE": 0.2}, {"member": "(110)", "note": "Its own record lists a doubt.", "r²SCAN+rVV10": -0.14, "HSE06-D3(BJ)": -0.31, "rev-vdW-DF2": -0.06, "RPBE": -0.55}], "agreement": {"margin": 0.03, "all methods but RPBE": {"on_each_member's_sign": {"agree": 2, "disagree": 0}, "on_each_pair's_order": {"agree": 1, "disagree": 0}}, "all methods": {"on_each_member's_sign": {"agree": 2, "disagree": 0}, "on_each_pair's_order": {"agree": 1, "disagree": 0}}, "HSE06-D3(BJ) against r²SCAN+rVV10": {"on_each_member's_sign": {"agree": 2, "disagree": 0}, "on_each_pair's_order": {"agree": 1, "disagree": 0}, "mean_difference": -0.13, "mean_absolute_difference_as_percent_of_the_mean_size": 43.3, "mean_absolute_difference_in_changes_between_members_as_percent_of_their_mean_size": 13.3}, "rev-vdW-DF2 against r²SCAN+rVV10": {"on_each_member's_sign": {"agree": 2, "disagree": 0}, "on_each_pair's_order": {"agree": 1, "disagree": 0}, "mean_difference": 0.075, "mean_absolute_difference_as_percent_of_the_mean_size": 25.0, "mean_absolute_difference_in_changes_between_members_as_percent_of_their_mean_size": 1.7}, "RPBE against r²SCAN+rVV10": {"on_each_member's_sign": {"agree": 2, "disagree": 0}, "on_each_pair's_order": {"agree": 1, "disagree": 0}, "mean_difference": -0.335, "mean_absolute_difference_as_percent_of_the_mean_size": 111.7, "mean_absolute_difference_in_changes_between_members_as_percent_of_their_mean_size": 25.0}}}]}